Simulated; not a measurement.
{"formula": "ZnCr2Se4", "space_group": "Fd-3m", "property": "relaxed structure and ground state", "method": {"name": "B3LYP", "program": "dft", "in_general": "The crystal is relaxed with density functional theory in a plane-wave PAW code, using B3LYP, a hybrid functional that was fitted to molecules, with a fifth of exact exchange, with spin. DFT starts from a learned potential's guess (PET-MAD or PET-OMat) where that lies near the starting structure, and from the starting structure too where the guess goes far. A few collinear magnetic orders are tried wherever a moment survives, and the relaxation keeps the starting symmetry unless such an order lowers it. All this is at 0 K, for perfectly ordered crystals, without zero-point energy, spin–orbit coupling, a Hubbard U or long-range dispersion forces. Here r²SCAN relaxes each crystal first and searches its magnetic orders. B3LYP then relaxes it again on a coarser k-mesh, and its energy is corrected to the usual mesh by the change that r²SCAN shows between the two. In HSE06, where we tested it, that leaves an error of about 2 meV per atom in an insulator, and up to 20 in a metal. Where both functionals give a crystal no moments and a gap of over 0.15 eV, and r²SCAN shows that the coarser mesh displaces its structure, that is corrected in the same way."}, "caution": "Some of these results are doubtful; see the notes after them.", "values": {"volume_Å3_per_atom": 21.91, "density_g_per_cm3": 5.25, "formation_energy_eV_per_atom": -0.896, "band_gap_eV": 1.56, "least_direct_gap_eV": 1.71, "magnetic_order": "ferromagnetic", "net_spin_moment_μB_per_formula_unit": 6.0, "largest_atomic_spin_moment_μB": 2.99}, "structure": {"origin_choice": 2, "cell": {"a": 10.706}, "sites": [["Zn", "8a", 0.125, 0.125, 0.125], ["Cr", "16d", 0.5, 0.5, 0.5], ["Se", "32e", 0.2601, 0.2601, 0.2601]], "relaxed_in": "B3LYP", "starting_structure": "a calculated one from the Materials Project", "before_relaxation": {"space_group": "Fd-3m", "origin_choice": 2, "cell": {"a": 10.542}, "sites": [["Zn", "8a", 0.125, 0.125, 0.125], ["Cr", "16d", 0.5, 0.5, 0.5], ["Se", "32e", 0.2596, 0.2596, 0.2596]]}}, "notes_on_the_results": {"notes": ["Relaxed ZnCr₂Se₄: space group Fd-3m, 14 atoms in the primitive cell, 21.91 Å³ per atom, 5.25 g/cm³", "Neighbours: Zn has 4 Se at 2.51 Å [ZnSe₄ tetrahedron]. Cr has 6 Se at 2.57 Å [CrSe₆ octahedron, angles 85 to 95°]. Se has 1 Zn at 2.51 Å and 3 Cr at 2.57 Å. The shortest Cr–Cr distance is 3.79 Å.", "Formation energy: −0.896 eV per atom, from hcp Zn (space group P6_3/mmc), antiferromagnetic bcc Cr (space group Im-3m) and trigonal Se (space group P3_121).", "Magnetism: ferromagnetic, with a net moment of 6.00 μB per formula unit (μ₀M = 0.456 T). The moments within atomic spheres, whose radii are about 0.4 of each atom's shortest bond and so grow with it, are Cr 2.99, Se −0.10 μB. r²SCAN searched the magnetic orders from six collinear starts, and its best with opposed spins was then relaxed in B3LYP too. In B3LYP that lies 7.7 meV per Cr above parallel spins. In r²SCAN itself, the best order with opposed spins lies 9.0 meV per Cr above parallel spins.", "r²SCAN had relaxed the crystal to 20.88 Å³ per atom.", "In our tests HSE06 gave gaps of over 1 eV to several magnetic chalcogenides of V to Ni that may really be metals. So this one's gap may be false too, and its energy and structure are less sure than usual.", "Band gap (B3LYP): 1.56 eV, from the top of the valence bands at Γ in the majority spin to the bottom of the conduction bands at Γ in the other. The least direct gap within one spin is 1.71 eV, at Γ. On this structure r²SCAN's gap is 0.78 eV, and its least direct gap within one spin is 0.90 eV."], "on_the_method": {"caveats": ["In our tests HSE06 gave gaps of over 1 eV to several magnetic chalcogenides of V to Ni that may really be metals. So this one's gap may be false too, and its energy and structure are less sure than usual."]}}, "run_times": {"this_calculation": ["r²SCAN single point, 11 runs: from 6 s (14 atoms, 4×4×4 k-mesh, light settings) to 33 s (28 atoms, 32 k-points, spin-polarised, light settings) on 4 vCPUs, summing to 3.1 min.", "r²SCAN single point, 3 runs (28 atoms, spin-polarised): from 11 s (32 k-points, light settings) to 18 s (64 k-points) on 16 vCPUs, summing to 45 s.", "r²SCAN relaxation, 2 runs (spin-polarised): 8 s (14 atoms, 4×4×4 k-mesh, 5 steps) and 14 s (28 atoms, 25 k-points, 4 steps) on 16 vCPUs (AMD EPYC).", "B3LYP single point, 2 runs (14 atoms, spin-polarised): 78 s (3×3×3 k-mesh) and 90 s (32 k-points) on 16 vCPUs (Intel Xeon).", "B3LYP single point (28 atoms, 16 k-points, spin-polarised): 67 s on 32 vCPUs (Intel Xeon).", "PBEsol+U single point, 12 runs (spin-polarised): from 7 s (14 atoms, 2×2×2 k-mesh) to 19 s (28 atoms, 4 k-points) on 4 vCPUs, summing to 2.3 min.", "PBEsol+U search for the lowest filling of the orbitals, 2 runs (spin-polarised, light settings): 6 s (14 atoms, 2×2×2 k-mesh) and 15 s (28 atoms, 4 k-points) on 4 vCPUs.", "B3LYP single point (14 atoms, 32 k-points, spin-polarised): 1.7 min on 16 vCPUs (Intel Xeon).", "B3LYP single point (28 atoms, 16 k-points, spin-polarised): 7.8 min on 32 vCPUs (Intel Xeon).", "B3LYP relaxation (14 atoms, 32 k-points, spin-polarised, 4 steps): 2.6 min on 16 vCPUs (AMD EPYC).", "B3LYP relaxation (28 atoms, 16 k-points, spin-polarised, 4 steps): 6.8 min on 32 vCPUs (Intel Xeon).", "r²SCAN single point with band energies (14 atoms, 5×5×5 k-mesh, bands at 33 k-points, spin-polarised): 14 s on 16 vCPUs (Intel Xeon).", "r²SCAN single point with band energies (14 atoms, 5×5×5 k-mesh, bands at 8 k-points, spin-polarised): 14 s on 4 vCPUs (Intel Xeon).", "B3LYP single point with band energies (14 atoms, 3×3×3 k-mesh, bands at 3 k-points, spin-polarised): 88 s on 16 vCPUs (Intel Xeon).", "Together these used 11 vCPU-hours."]}}